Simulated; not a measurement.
{"formula": "NbSe2", "space_group": "P6_3/mmc", "property": "a calculation that gave no result", "of": {"calculation": "magnetocrystalline anisotropy", "settings": {"functional": "r2SCAN", "self-consistent": false}}, "method": {"name": "magnetocrystalline anisotropy, for the crystal as relaxed in r²SCAN+rVV10", "program": "dft"}, "notes": ["The remaining notes are on the crystal's structure and ground state.", "r²SCAN+rVV10 can give a metal moments that are too large, or that the real one lacks, and can choose the wrong order."], "caution": "The crystal's structure or ground state is in some doubt; see the notes after the results.", "structure": {"cell": {"a": 3.475, "c": 12.811}, "sites": [["Nb", "2b", 0, 0, 0.25], ["Se", "4f", "1/3", "2/3", 0.12]], "relaxed_in": "r²SCAN+rVV10", "starting_structure": "a measured one from the Crystallography Open Database"}, "ground_state": {"method": "r²SCAN+rVV10", "program": "dft", "energy_above_hull_meV_per_atom": 0, "magnetic_order": "ferromagnetic", "kind_of_order_is_decided_in_this_method": false}, "notes_on_the_results": {"notes": ["The anisotropy is not settled, since the spins' response to spin–orbit coupling could not be solved.", "The remaining notes are on the crystal's structure and ground state.", "The magnetic order is undecided, since the lowest states are too close to rank with confidence.", "The gap depends on the order: in r²SCAN+rVV10 and on the same k-points, another state, with opposed spins and no net moment, has a gap of 0.22 eV."]}, "run_times": {"this_calculation": ["r²SCAN single point with force-theorem magnetic anisotropy, stopped by an error (6 atoms, 363 k-points, spin-polarised): 23 s on 16 vCPUs (Intel Xeon)."]}}